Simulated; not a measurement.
{"formula": "C22H26N4O2S2", "space_group": "P-1", "property": "band gap", "method": {"name": "HSE06, without phonons or spin–orbit coupling, but for the values that name the coupling", "program": "dft", "known_error": ""}, "notes": ["HSE06's band edges were sought on its k-mesh, at points where the ground state's bands lie at or near their edges, and where its own levels pointed to a narrower gap. So a place that symmetry doesn't fix is usually taken from those bands, and is only rough.", "Coordinates of k are in the reciprocal axes of the conventional cell."], "structure": {"cell": {"a": 4.685, "b": 9.956, "c": 11.182, "alpha": 96.64, "beta": 95.59, "gamma": 88.99}, "sites": [["C", "2i", 0.0312, 0.2198, 0.3772], ["C", "2i", 0.0323, 0.8106, 0.1061], ["C", "2i", 0.0614, 0.4294, 0.9855], ["C", "2i", 0.057, 0.5251, 0.6996], ["C", "2i", 0.1629, 0.4538, 0.3892], ["C", "2i", 0.1633, 0.6714, 0.0748], ["C", "2i", 0.1828, 0.7607, 0.7152], ["C", "2i", 0.2062, 0.3267, 0.4278], ["C", "2i", 0.2264, 0.6324, 0.7532], ["C", "2i", 0.3546, 0.9323, 0.2681], ["C", "2i", 0.3687, 0.8718, 0.776], ["H", "2i", 0.0667, 0.1211, 0.4083], ["H", "2i", 0.0807, 0.1545, 0.9749], ["H", "2i", 0.1207, 0.1933, 0.8265], ["H", "2i", 0.0958, 0.4241, 0.7252], ["H", "2i", 0.1587, 0.393, 0.0691], ["H", "2i", 0.2356, 0.4342, 0.9275], ["H", "2i", 0.2683, 0.636, 0.1574], ["H", "2i", 0.2956, 0.5382, 0.4299], ["H", "2i", 0.3292, 0.6816, 0.0143], ["H", "2i", 0.3317, 0.9681, 0.0952], ["H", "2i", 0.3731, 0.3091, 0.4985], ["H", "2i", 0.3758, 0.9498, 0.6132], ["H", "2i", 0.3983, 0.618, 0.8227], ["O", "2i", 0.455, 0.8773, 0.8841], ["N", "2i", 0.2476, 0.9112, 0.1532], ["N", "2i", 0.4418, 0.9659, 0.7032], ["S", "2i", 0.2526, 0.8494, 0.3794]], "relaxed_in": "r²SCAN+rVV10", "starting_structure": "a measured one from the Crystallography Open Database"}, "values": {"band_gap_eV": 3.65, "gap_type": "direct", "valence_top_at": "near k = (−0.02, 0.17, 0.14)", "conduction_bottom_at": "near k = (−0.02, 0.17, 0.14)", "least_direct_gap_eV": 3.65, "band_gap_with_spin_orbit_eV": 3.65}, "ground_state": {"method": "r²SCAN+rVV10", "program": "dft", "energy_above_hull_meV_per_atom": 147, "band_gap_eV": 2.79, "magnetic_order": "none"}, "notes_on_the_results": {"notes": ["The valence bands are as high at Γ, to within 0.01 eV.", "The conduction bands are as low at a point near k = (0.01, −0.28, 0.1), to within 0.01 eV.", "Spin–orbit coupling doesn't change the gap in r²SCAN on this structure, and so is taken not to change HSE06's.", "The remaining notes are on the crystal's structure and ground state.", "Its volume ends 6% smaller than in the measured structure from which it began. The calculation leaves out thermal and zero-point expansion."]}, "run_times": {"this_property": ["HSE06 single point with band energies (56 atoms, 20 k-points, bands at 8 k-points): 20 s on 32 vCPUs (Intel Xeon).", "r²SCAN single point, 2 runs (56 atoms): 5 s (20 k-points) and 14 s (84 k-points) on 16 vCPUs (AMD EPYC).", "r²SCAN single point with band energies, 3 runs (56 atoms, 20 k-points): from 6 s (bands at 15 k-points) to 37 s (bands at 104 k-points) on 16 vCPUs, summing to 60 s.", "r²SCAN+SOC single point with band energies (56 atoms, 20 k-points, with a search for the band edges over many further k-points): 18 s on 16 vCPUs (AMD EPYC).", "Together these used 37 vCPU-minutes.", "Of these, the runs added for a study of the band edges with spin–orbit coupling (methods run: r²SCAN, r²SCAN+SOC) used 26 vCPU-minutes.", "A calculation may also rest on runs that weren't added for it."]}}